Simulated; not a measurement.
{"formula": "CaFe3Si4O12", "space_group": "C2", "property": "vacancy", "of": {"defect": "Si vacancy", "charge": 0}, "method": {"name": "r²SCAN+U (U = 2.5 eV on Fe) supercell, relaxed in a fixed cell", "program": "dft", "known_error": ""}, "notes": ["Only the neutral defect was calculated, though in a crystal with a gap a charged one may cost less.", "An element's sites are numbered in the order in which the structure lists them.", "The remaining notes are on the crystal's structure and ground state.", "In our tests on oxides, the gap in r²SCAN with a U missed measured ones by 0.5 eV on average, and was about as often too wide as too narrow.", "r²SCAN+U can choose the wrong magnetic order, or give one to a crystal that really has none."], "caution": "Some of these results are doubtful; see the notes after them.", "values": {"formation_energy_with_its_atom_put_in_its_element_eV": null, "element_as": null, "change_of_net_moment_muB": null}, "structure": {"cell": {"a": 9.795, "b": 9.069, "c": 5.246, "beta": 106.13}, "sites": [["Ca", "2a", 0, 0.0016, 0], ["Fe", "2a", 0, 0.6129, 0], ["Fe", "2b", 0, 0.4415, 0.5], ["Fe", "2b", 0, 0.7994, 0.5], ["Si", "4c", 0.2042, 0.2898, 1.0015], ["Si", "4c", 0.2087, 0.1099, 0.51], ["O", "4c", 0.1185, 0.4378, 0.8825], ["O", "4c", 0.1195, 0.615, 0.4034], ["O", "4c", 0.1249, 0.7958, 0.9086], ["O", "4c", 0.138, 0.954, 0.4193], ["O", "4c", 0.1473, 0.221, 0.2477], ["O", "4c", 0.1507, 0.1669, 0.7597]], "relaxed_in": "r²SCAN+U (U = 2.5 eV on Fe)", "starting_structure": "a calculated one from the Materials Project"}, "ground_state": {"method": "r²SCAN+U", "program": "dft", "energy_above_hull_meV_per_atom": 7, "magnetic_order": "antiferromagnetic"}, "notes_on_the_results": {"notes": ["Those differ slightly, which adds to the error of any difference between the runs, and can by itself fail a check.", "Its energy isn't settled. It changes how the orbitals are filled over 5.0 Å away, so the supercell has left the crystal's state. In a supercell of 120 atoms that repeats every 10.5 Å, the calculation gave 8.06 eV for the vacancy on Si1, against Si (space group Fd-3m). The vacancy is set against the supercell relaxed without it, which lies 0.08 eV under the undistorted crystal. A lone vacancy's energy in this crystal may be very different, so nothing here counts as a value. A learned potential (PET-OMat) gave DFT its first guess. Five further starting structures for DFT, on one of the sites, had a new bond or two between the vacancy's anions, or one anion moved into the empty site. Those gave no clearly lower form."]}, "run_times": {"this_property": ["The learned potential PET-OMat, relaxations of a supercell with a vacancy (119 atoms, 2 defect positions): 6.0 min on 16 vCPUs (AMD EPYC).", "r²SCAN+U relaxation in a fixed cell, 24 runs (4 k-points, spin-polarised): from 3.4 min (120 atoms, 11 steps) to 13 min (119 atoms, 20 steps) on 16 vCPUs, summing to 3.7 h.", "r²SCAN+U single point (40 atoms, 12 k-points, spin-polarised): 36 s on 4 vCPUs (AMD EPYC).", "r²SCAN+U single point, 3 runs (spin-polarised): from 36 s (40 atoms, 36 k-points) to 3.6 min (120 atoms, 12 k-points) on 16 vCPUs (AMD EPYC), summing to 6.3 min.", "r²SCAN+U relaxation in a fixed cell (119 atoms, 4 k-points, spin-polarised, 37 steps): 2.5 h on 16 vCPUs (AMD EPYC).", "Together these used 103 vCPU-hours.", "Its runs, timed or not, include those on the perfect crystal, but not any shared ones behind its element's energy."]}}